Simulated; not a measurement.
{"formula": "In2Te2Se", "space_group": "I4_1md", "property": "electric field gradients and quadrupole couplings", "method": {"name": "r²SCAN+rVV10", "program": "dft", "known_error": "In our tests on 74 crystals, 83 quadrupole couplings of various elements lay typically 10% from the measured ones, and within 25% four times in five, though small ones can be far off."}, "notes": ["The gradients are for atoms at rest. Vzz is the tensor's principal value of largest size. A coupling is the size of eQVzz/h, for the isotope's tabulated quadrupole moment Q (Stone, IAEA, INDC(NDS)-0833, 2021).", "Spin–orbit coupling is left out, which can move the gradients at and beside In and Te. In our tests it moved some heavy elements' by next to nothing, and Bi's in Bi₂Se₃ by over half.", "The remaining notes are on the crystal's structure and ground state.", "The gap in r²SCAN+rVV10 is typically 20 to 30% too narrow, by our tests.", "With spin–orbit coupling a gap in r²SCAN+rVV10 is usually too narrow, so it needn't be nearer the real one than the gap without."], "structure": {"cell": {"a": 7.917, "c": 12.769}, "sites": [["In", "8b", 0, 0.2413, 0], ["Te", "8b", 0, 0.2371, 0.2191], ["Se", "4a", 0, 0, 0.6315]], "relaxed_in": "r²SCAN+rVV10", "starting_structure": "a calculated one from the Alexandria database"}, "values": {"sites": {"In": {"Vzz_1e21_V_per_m2": -9.18, "asymmetry": 0.33, "Vzz_axis": "towards a neighbouring Se", "isotope": "115In", "quadrupole_coupling_size_MHz": 171, "highest_NQR_line_MHz": 28.3}, "Te": {"Vzz_1e21_V_per_m2": -15.5, "asymmetry": 0.07}, "Se": {"Vzz_1e21_V_per_m2": -33.9, "asymmetry": 0.39}}}, "ground_state": {"method": "r²SCAN+rVV10", "program": "dft", "energy_above_hull_meV_per_atom": 83, "magnetic_order": "none"}, "notes_on_the_results": {"notes": ["By Löwdin's projections, In's p orbital along the axis of Vzz holds 0.57 electrons, and the two across it 0.54 each on average. These counts move charge from anions to cations, so they compare only between sites with like neighbours, and to about 0.03 electron. In our tests an imbalance of under 0.2 electron followed the gradient poorly."]}, "run_times": {"this_property": ["r²SCAN+rVV10 single point with electric field gradients (10 atoms, 5×5×5 k-mesh): 31 s on 4 vCPUs (AMD EPYC).", "r²SCAN+rVV10 single point (10 atoms, 5×5×5 k-mesh): 25 s on 4 vCPUs (AMD EPYC).", "Together these used 3.7 vCPU-minutes."]}}